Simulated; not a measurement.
{"formula": "NaAg(NO2)2", "space_group": "Fdd2", "property": "large polarons", "method": {"name": "r²SCAN, by Fröhlich's model and Feynman's solution of it, from the band masses, the Born charges and the vibrations at Γ", "program": "dft", "known_error": "In our tests on six simple semiconductors and halides, the electrons' coupling lay within 20% of the value that follows from measurements in five (listed by Devreese, arXiv:cond-mat/0004497) and was half of it in CuCl (whose measured phonon we took from memory), and holes, edges of d or f bands and compounds of Pb, Bi or Po weren't tested."}, "notes": ["Masses are in electron masses, at the polar phonons' energy from each band edge, and α is the Fröhlich coupling. The model leaves out short-range forces, which can trap a carrier whatever its α.", "Here k is in the reciprocal vectors of the cell that is given.", "The remaining notes are on the crystal's structure and ground state.", "r²SCAN puts Cu's and Ag's filled d levels too high, so such a compound's gap is typically 0.8 to 1.5 eV too narrow, and can close."], "caution": "Some of these results are doubtful; see the notes after them.", "values": {"electron_frohlich_coupling": 10.9, "electron_polaron_binding_meV": null, "electron_polaron_mass_m_e": null, "hole_frohlich_coupling": 11.1, "hole_polaron_binding_meV": null, "hole_polaron_mass_m_e": null, "mean_longitudinal_polar_phonon_meV": 26}, "structure": {"cell": {"a": 7.506, "b": 11.03, "c": 10.603}, "sites": [["Na", "8a", 0, 0, 0], ["Ag", "8a", 0, 0, 0.4864], ["N", "8a", 0, 0, 0.2782], ["N", "8a", 0, 0, 0.7559], ["O", "16b", 0.0383, 0.4084, 0.1913], ["O", "16b", 0.0303, 0.0939, 0.2156]], "relaxed_in": "r²SCAN", "starting_structure": "a measured one from the Crystallography Open Database"}, "ground_state": {"method": "r²SCAN", "program": "dft", "energy_above_hull_meV_per_atom": 143, "magnetic_order": "none"}, "notes_on_the_results": {"notes": ["ε∞ is 2.82 and ε₀ is 6.33, and 1/ε∞ − 1/ε₀, as a mean over directions, is 0.196. The longitudinal polar modes that screen most lie between 8 and 160 meV. One mean stands for them only roughly.", "Electrons, at a point near k = (0, 0.87, 0): the conductivity mass is 5.1, and α uses ⟨√m⟩² = 5.6, over 2 bands. Summed over the polar modes, α is 10.93, and with a mean phonon of 27 meV the length √(ħ/2mω) is 5.0 Å. The polaron is bound by 423 meV, and its mass is 2600. With the band's anisotropy, the coupling is taken to add to the polaron's mass as α = 13.57 would in a round band. The bands' mixing, which is left out, would make the polaron heavier. By direction and band, the masses run from about 2.7 to 18 or more, so one mass stands for them only roughly. The polaron's binding and mass count as no value, since so strongly coupled a carrier may well trap itself and hop, which a large polaron's model doesn't describe.", "Holes, at a point near k = (0.03, 0, 0.8): the conductivity mass is 4.2, and α uses ⟨√m⟩² = 4.7. Summed over the polar modes, α is 11.13, and with a mean phonon of 25 meV the length √(ħ/2mω) is 5.7 Å. The polaron is bound by 401 meV, and its mass is 980. By direction and band, the masses run from about 2.6 to 9.4 or more, so one mass stands for them only roughly. The polaron's binding and mass count as no value, since so strongly coupled a carrier may well trap itself and hop, which a large polaron's model doesn't describe."]}, "run_times": {"this_property": ["r²SCAN DFPT Γ-point phonons, permittivity and Born charges with their ground state (16 atoms, 72 k-points, further k-points of its own for the field's response): 53 s on 16 vCPUs (Intel Xeon).", "r²SCAN single point with band energies, 2 runs (16 atoms, 36 k-points): 21 s (bands at 98 k-points) and 22 s (bands at 197 k-points) on 16 vCPUs (Intel Xeon).", "r²SCAN single point with band energies, 3 runs (16 atoms, 36 k-points): from 6 s to 14 s (both of those: bands at 7 k-points) on 4 vCPUs, summing to 27 s.", "Together these used 27 vCPU-minutes."]}}